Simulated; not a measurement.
{"formula": "Zr6Fe23", "space_group": "Fm-3m", "property": "surface energy and work function", "of": {"face": "(1 1 0)", "terminations": ["half a plane of Fe, with 2 Zr at 0.42 Å beneath it as cut", "half a plane of Fe, with Zr2Fe11 at 1.27 Å beneath it as cut"]}, "method": {"name": "r²SCAN on a slab", "program": "dft", "known_error": "In our r²SCAN tests on four faces of Fe and Ni, work functions were 0.25 to 1.0 eV too low, and Fe's mean surface energy matched measurement; other magnets' are untested."}, "notes": ["The slab was started in the crystal's magnetic order, and no other was tried at the face.", "The surface stress is rough: in our test on one face of a metal, it went from 0.8 to 1.9 N/m with the mesh and the thickness.", "The moments are sizes, for each element's outermost atoms, however deep those lie. Each is within a sphere whose radius is about 0.4 of its atom's shortest bond, so a change in that bond at the face changes the value by that alone.", "The cut leaves half of one plane on each side, and a face that ends in a whole plane can have very different values.", "The cut breaks 29.7 Fe–Fe (2.40 to 2.86 Å), 23.6 Zr–Fe (2.87 to 2.99 Å) and 6.1 Zr–Zr (3.40 Å) bonds per nm², for the two new faces together.", "The slab's two sides differ, so its energy and stress are their means, and any pair of numbers is in the order of the terminations.", "The slab is bare and stoichiometric. A learned potential (PET-OMat) chose its cut and starting positions, from which r²SCAN relaxed it, with its middle held. A reconstruction may have been missed, and no other thickness was tried.", "The remaining notes are on the crystal's structure and ground state.", "r²SCAN puts the magnetic metals Cr, Fe and Co too low in energy beside many of their compounds, so one that has been made can seem unstable, most of all where that element is among its competing phases.", "r²SCAN can give a metal moments that are too large, or that the real one lacks, and can choose the wrong order."], "values": {"mean_surface_energy_J_per_m2": 2.4, "work_function_eV": [4.03, 4.17], "mean_tensile_surface_stress_averaged_over_directions_N_per_m": 1.7, "outer_atoms_move_out_from_slab_middle_A": [{"Fe": 0.0}, {"Fe": -0.04}], "moment_within_spheres_of_topmost_atoms_μB": [{"Fe": 2.92, "Zr": 0.73}, {"Fe": 3.1, "Zr": 0.7}], "their_moment_within_spheres_in_the_crystal_μB": [{"Fe": 2.59, "Zr": 0.66}, {"Fe": 2.59, "Zr": 0.66}]}, "structure": {"cell": {"a": 11.749}, "sites": [["Zr", "24e", 0.2956, 0, 0], ["Fe", "4a", 0, 0, 0], ["Fe", "24d", 0, 0.25, 0.25], ["Fe", "32f", 0.1215, 0.1215, 0.1215], ["Fe", "32f", 0.3267, 0.3267, 0.3267]], "relaxed_in": "r²SCAN", "starting_structure": "a calculated one from the Materials Project", "slab": {"atoms": 87, "thickness_A": 12.5, "surface_cell": {"a": 8.31, "b": 11.75, "gamma": 90.0}}}, "ground_state": {"method": "r²SCAN", "program": "dft", "energy_above_hull_meV_per_atom": 5, "magnetic_order": "ferrimagnetic"}, "notes_on_the_results": {"notes": ["Another cut of this face gives 2.39 J/m², as the mean of its two sides."]}, "run_times": {"this_property": ["The learned potential PET-OMat, first guess at the structure, which DFT may not use (29 atoms): 13 s on 4 vCPUs (Intel Xeon).", "The learned potential PET-OMat, screening and relaxations of candidate slabs, 3 runs (at most 96 atoms): from 64 s (1 face) to 79 s (4 faces) on 16 vCPUs, summing to 3.5 min.", "r²SCAN relaxation in a fixed cell (58 atoms, 25 k-points, spin-polarised, cell with vacuum, 5 steps): 8 s on one H100 GPU.", "r²SCAN relaxation in a fixed cell, 4 runs (spin-polarised, cell with vacuum): from 2.5 min (58 atoms, 25 k-points, 5 steps) to 18 min (87 atoms, 20 k-points, 6 steps) on 16 vCPUs, summing to 28 min.", "r²SCAN single point, 2 runs (spin-polarised): 4.2 min (29 atoms, 490 k-points) and 10 min (58 atoms, 49 k-points, cell with vacuum) on 4 vCPUs.", "r²SCAN single point, 2 runs (29 atoms, spin-polarised): 9 s (588 k-points) and 11 s (560 k-points) on one H100 GPU.", "r²SCAN single point, 4 runs (spin-polarised, cell with vacuum): from 94 s (58 atoms, 49 k-points) to 5.6 min (87 atoms, 35 k-points) on 16 vCPUs, summing to 14 min.", "Together these used 13 vCPU-hours and 29 s of an H100.", "These runs were for 5 cuts of its faces together."]}}